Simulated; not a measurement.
{"material": "amorphous Al₃₀Si₃₀Y₂₆P₁₄ oxide", "nominal_atomic_percent": {"Al": 10.75, "O": 64.16, "P": 5.02, "Si": 10.75, "Y": 9.32}, "how_its_cells_were_made": "The learned potential PET-MAD-S 1.6 cooled 6 melts of about 101 atoms (starting temperature 3800 to 4400 K) at 84 to 97 K/ps, with its pressure corrected to DFT's, to 45% of their starting temperature, and then to 300 K in a few ps. VASP, in r²SCAN+rVV10 without spin, then relaxed each glass's atoms and volume at 0 K. Springs kept the hot anions from pairing. So fast a quench leaves more disorder than a real glass has, and the composition may really crystallise or unmix.", "cell": "Number 1 of 6. One cell's values scatter about the glass's.", "atoms_in_the_cell": {"Al": 11, "O": 66, "P": 5, "Si": 11, "Y": 10}, "structure": {"method": "A learned potential's quench, last relaxed in r²SCAN+rVV10 by our DFT code.", "cubic_cell_side_angstrom": 11.079, "positions_angstrom": {"Al": [[8.38, 3.11, 8.99], [9.05, 6.09, 7.41], [9.75, 3.35, 6.34], [8.17, 10.67, 9.39], [0.21, 3.71, 9.14], [5.58, 3.6, 7.5], [2.35, 3.72, 4.6], [0.19, 5.92, 5.14], [5.99, 8.53, 10.38], [9.75, 6.3, 9.96], [5.7, 0.18, 4.96]], "O": [[0.61, 8.77, 7.63], [4.53, 2.84, 1.68], [4.14, 8.37, 2.11], [0.06, 5.22, 10.01], [8.6, 5.12, 8.86], [10.38, 7.34, 4.65], [7.55, 5.26, 4.48], [6.82, 1.17, 0.95], [1.02, 4.74, 4.13], [7.0, 2.88, 8.06], [5.36, 0.83, 6.6], [7.8, 3.47, 10.63], [7.04, 10.79, 8.05], [9.51, 9.86, 8.68], [1.92, 1.64, 7.75], [3.95, 3.71, 3.97], [9.13, 2.31, 1.43], [5.08, 0.73, 9.19], [8.46, 6.4, 0.13], [5.91, 3.89, 5.81], [6.26, 7.48, 9.01], [7.98, 9.01, 5.96], [7.43, 0.12, 4.62], [2.85, 8.66, 6.4], [4.29, 4.62, 10.57], [9.96, 3.04, 8.1], [0.62, 10.07, 9.67], [0.03, 2.43, 5.82], [9.8, 4.92, 2.6], [2.47, 7.06, 8.57], [4.63, 9.51, 10.81], [4.08, 2.94, 8.04], [2.53, 3.64, 6.3], [1.34, 6.52, 6.27], [0.9, 1.32, 1.23], [9.48, 0.25, 6.42], [10.0, 5.11, 6.26], [7.46, 6.51, 6.81], [1.67, 2.18, 3.98], [2.39, 7.93, 0.22], [10.54, 7.99, 10.52], [9.87, 7.27, 8.41], [0.39, 2.29, 10.13], [5.18, 7.47, 6.51], [2.81, 1.8, 10.68], [5.12, 9.58, 5.11], [8.44, 7.85, 2.98], [10.47, 1.42, 3.67], [10.82, 8.57, 2.22], [1.58, 3.68, 0.77], [0.96, 0.15, 5.36], [8.29, 3.05, 5.38], [5.53, 5.27, 8.12], [5.97, 6.78, 3.09], [6.23, 4.66, 1.21], [1.87, 3.99, 8.62], [9.49, 10.56, 1.09], [2.84, 10.46, 1.14], [5.8, 7.21, 0.49], [8.51, 1.28, 9.92], [9.58, 9.91, 4.13], [4.94, 1.13, 3.71], [3.91, 5.7, 1.76], [6.56, 3.16, 3.56], [4.77, 9.8, 7.76], [7.41, 9.52, 10.54]], "P": [[5.57, 0.08, 7.93], [2.61, 2.98, 7.67], [0.52, 1.43, 4.72], [7.09, 3.87, 4.87], [1.48, 2.25, 0.16]], "Si": [[6.07, 6.69, 7.63], [8.64, 10.37, 5.48], [1.81, 7.68, 7.24], [4.94, 6.99, 1.91], [4.94, 2.67, 3.3], [4.64, 4.39, 1.05], [8.03, 2.02, 0.27], [9.95, 8.39, 3.55], [3.42, 9.0, 0.78], [4.4, 8.93, 6.41], [10.71, 8.79, 9.03]], "Y": [[2.3, 5.9, 10.32], [6.62, 5.36, 10.22], [11.07, 3.36, 2.41], [7.95, 5.59, 2.24], [0.63, 10.14, 0.75], [4.56, 0.73, 0.24], [0.28, 0.1, 7.57], [8.67, 0.59, 2.68], [8.9, 8.52, 0.84], [6.96, 7.56, 4.84]]}}, "density": {"method": "The volume that VASP's r²SCAN+rVV10 gave after the learned potential's quench.", "known_error": "It was 4% from the measured density (root mean square) in 45 oxide glasses and dense films.", "g_per_cm3": 3.3}, "thermal_conductivity": {"method": "Calculated by the harmonic theory of Allen and Feldman, in r²SCAN+rVV10 without spin, by our plane-wave PAW DFT code. That relaxed the cell's atoms again at its volume, to 0.003 eV/Å, and found its force constants by perturbation theory, at 500 eV and Γ. They were interpolated to 4×4×4 wavevectors, with the long-ranged forces of the Born charges. A mode's diffusivity sums its couplings to the others by the heat flux, and we gave that sum's delta function a Gaussian's standard deviation of 1.3 meV, which is four spacings of the lower half of the modes. The modes have Bose–Einstein statistics, and the structure is frozen at every temperature. Anharmonicity, the long free paths of sound waves, any electrons' heat and a film's interfaces are left out.", "known_error": "It usually reads low, and it failed its check on films. For about 55 bulk oxide glasses at room temperature, it gave a median 0.8 of the measured value, and 0.65 to 1.1 for eight in ten. About a quarter of those were measured as diffusivities, which we multiplied by our own heat capacities. For 19 oxide and nitride films the median was 0.8 too, but that range was 0.5 to 1.6, and it predicted the changes between one laboratory's films no better than assuming none. In–Zn and In–Ga–Zn oxides read 0.45 to 0.75, and no oxide of Hf or Zr could be checked. Other temperatures are nearly unchecked, and the cold values can be much lower still, as Si₃N₄'s was at 100 K.", "at_300_k_w_per_m_k": 0.713, "along_x_y_and_z_at_300_k_w_per_m_k": [0.753, 0.685, 0.702], "by_temperature_w_per_m_k": {"100 K": 0.371, "150 K": 0.505, "200 K": 0.597, "250 K": 0.664, "300 K": 0.713, "400 K": 0.78, "500 K": 0.821, "600 K": 0.847}}, "dielectric_response": {"method": "Perturbation theory in r²SCAN+rVV10 by our DFT code, on a shifted 2×2×2 mesh, with the ions' part from the harmonic modes at Γ. One soft mode can dominate that part in a cell.", "known_error": "These weren't themselves checked against measurements. In 356 oxide cells both constants were a median 2% above those of a method in VASP, whose static constant erred by about 25% against measured oxides. That one was 1.6 to 1.8 times too high for five of nine films with much La or Zr, and only 0.4 to 0.6 of the four highest measured constants, those of Nb₂O₅, SrTa₂O₆, LaLuO₃ and a bismuth borate.", "electronic_dielectric_constant": 2.75, "static_dielectric_constant": 8.4, "mean_born_charges_e": {"Al": 2.75, "O": -1.8, "P": 3.56, "Si": 3.15, "Y": 3.61}}, "run_times": ["r²SCAN+rVV10 relaxation, perturbation theory with a field and Allen–Feldman sums in our DFT code (103 atoms): 482 s on 16 vCPUs (AMD EPYC)."]}